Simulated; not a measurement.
{"formula": "Y2FeO5", "space_group": "Pnma", "property": "band gap", "method": {"name": "HSE06, without phonons or spin–orbit coupling", "program": "dft", "known_error": "In our tests on 44 magnetic insulators of 3d metals, HSE06 missed the measured gap, mostly an edge of absorption, by 0.7 eV on average, and was usually too wide."}, "notes": ["The least direct gap is taken within one spin.", "HSE06's band edges were sought on its k-mesh, at points where the ground state's bands lie at or near their edges, and where its own levels pointed to a narrower gap. So a place that symmetry doesn't fix is usually taken from those bands, and is only rough.", "HSE06 can hold up moments and open a false gap in a compound that is really a metal, as many with one d electron or a mixed valence are.", "Coordinates of k are in the reciprocal axes of the conventional cell.", "The remaining notes are on the crystal's structure and ground state.", "r²SCAN+U can choose the wrong magnetic order, or give one to a crystal that really has none."], "caution": "The crystal's structure or ground state is in some doubt; see the notes after the results.", "values": {"band_gap_eV": 0.69, "gap_type": "indirect", "valence_top_at": "near k = (0, 0.15, 0.25)", "conduction_bottom_at": "Γ", "least_direct_gap_eV": 0.81, "least_direct_gap_at": "Γ", "sizes_of_the_largest_moments_within_atomic_spheres_μB": {"Fe": 3.23, "O": 0.24}}, "structure": {"cell": {"a": 10.354, "b": 3.661, "c": 11.143}, "sites": [["Y", "4c", 0.0967, 0.25, 0.2176], ["Y", "4c", 0.1358, 0.25, 0.5577], ["Fe", "4c", 0.1919, 0.25, 0.875], ["O", "4c", 0.0205, 0.25, 0.8337], ["O", "4c", 0.214, 0.25, 0.0371], ["O", "4c", 0.2485, 0.25, 0.379], ["O", "4c", 0.2639, 0.25, 0.7247], ["O", "4c", 0.4853, 0.25, 0.1026]], "relaxed_in": "r²SCAN+U (U = 2.5 eV on Fe)", "starting_structure": "a calculated one from the Alexandria database"}, "ground_state": {"method": "r²SCAN+U", "program": "dft", "energy_above_hull_meV_per_atom": 57, "band_gap_eV": 0.0, "magnetic_order": "ferromagnetic", "kind_of_order_is_decided_in_this_method": false}, "notes_on_the_results": {"notes": ["At their nearest, the two edges' k-points lie 0.30 Å⁻¹ apart.", "Both edges belong to the majority spin.", "The structure was relaxed as a metal's, since r²SCAN+U leaves it no gap.", "The remaining notes are on the crystal's structure and ground state.", "The magnetic order is undecided, since the lowest states are too close to rank with confidence.", "The ground state's Fermi level lies about 1.6 eV below a gap of about 0.6 eV, with 4 holes between them for every 32 atoms.", "The crystal comes out as a metal with its U, which suits insulators: a U favours moments, and an order of charges or orbitals that would open a gap can be missed."]}, "run_times": {"this_property": ["HSE06 single point with band energies, 3 runs (32 atoms, 48 k-points, spin-polarised): from 96 s (bands at 5 k-points) to 2.2 min (bands at 8 k-points) on 32 vCPUs (AMD EPYC), summing to 6.0 min.", "PBEsol+U single point, 2 runs (32 atoms, 6 k-points, spin-polarised): 12 to 14 s each on 4 vCPUs (AMD EPYC).", "PBEsol+U search for the lowest filling of the orbitals (32 atoms, 6 k-points, spin-polarised, light settings): 81 s on 4 vCPUs (AMD EPYC).", "Together these used 3.3 vCPU-hours."]}}